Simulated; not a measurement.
{"formula": "Zn3FeInO6", "space_group": "R3m", "property": "magnetic ground state among collinear orders", "method": {"name": "r²SCAN+U (U = 2.5 eV on Fe)", "program": "dft", "known_error": "On oxides and halides with a U in our tests, it told rightly whether a magnet has a net moment or is an antiferromagnet in 158 of 184, missed measured ordered moments by 0.3 μB on average, and gave an order to 10 of 11 that really have none. Its competing phases and elements may have used one too. Put on one zero, their energies agreed within 0.13 meV per atom in nine of ten, but about one magnetic run in fifty ended in another state."}, "notes": ["The moments are spins alone, and a site's is that within a sphere whose radius is about 0.4 of its atom's shortest bond.", "A label such as O1 counts that element's sites, in the structure's order.", "In our tests on oxides, the gap in r²SCAN with a U missed measured ones by 0.5 eV on average, and was about as often too wide as too narrow."], "caution": "Some of these results are doubtful; see the notes after them.", "values": {"magnetic_order": "antiferromagnetic", "kind_of_order_is_decided_in_this_method": true, "net_moment_μB_per_formula_unit": 0.0, "site_moments_μB": {"Fe": [3.79, -3.79], "O1": [0.08, -0.08], "O3": [0.1, -0.1], "O4": [0.09, -0.09]}, "list_of_orders": [{"order": "spins opposed in 2/3 of the Fe–Fe pairs at 3.31 Å, 1/3 at 5.73 Å and 1/3 at 14.00 Å", "energy_meV_per_magnetic_atom": -205}, {"order": "the ground state's order (spins opposed in 2/3 of the Fe–Fe pairs at 3.31 Å, 2/3 at 5.73 Å and 2/3 at 14.00 Å)", "energy_meV_per_magnetic_atom": -202}, {"order": "spins opposed in 2/3 of the Fe–Fe pairs at 3.31 Å, 2/3 at 5.73 Å and 1/3 at 14.00 Å", "energy_meV_per_magnetic_atom": -202}, {"order": "spins opposed in none of the Fe–Fe pairs at 3.31 Å, none at 5.73 Å and all at 14.00 Å", "energy_meV_per_magnetic_atom": 0.0}, {"order": "parallel spins", "energy_meV_per_magnetic_atom": 0}]}, "structure": {"cell": {"a": 3.297, "c": 41.678}, "sites": [["Zn", "3a", 0, 0, 0], ["Zn", "3a", 0, 0, 0.1261], ["Zn", "3a", 0, 0, 0.521], ["Fe", "3a", 0, 0, 0.3964], ["In", "3a", 0, 0, 0.2605], ["O", "3a", 0, 0, 0.0633], ["O", "3a", 0, 0, 0.1734], ["O", "3a", 0, 0, 0.348], ["O", "3a", 0, 0, 0.4451], ["O", "3a", 0, 0, 0.568], ["O", "3a", 0, 0, 0.9532]], "relaxed_in": "r²SCAN+U (U = 2.5 eV on Fe)", "starting_structure": "a calculated one, made by putting other elements into a structure from the Materials Project or the Crystallography Open Database and relaxing it with the learned potential PET-OMat"}, "ground_state": {"method": "r²SCAN+U", "program": "dft", "energy_above_hull_meV_per_atom": 10}, "notes_on_the_results": {"notes": ["By their coarse meshes of k-points, the list's energies can be several meV off.", "Spins are opposed in 2/3 of the Fe–Fe pairs at 3.30 Å. The spins form alternating (012) layers, 2.8 Å apart.", "This is the lowest state found from six collinear starts. The list's distances and energies, per Fe, are from rougher runs with fewer k-points, on the structure relaxed from parallel spins. With the two compared states relaxed and with the full k-points, this state lies 210 meV per Fe below parallel spins. The order that is lowest in the list has no final run to set against this one, so the pattern of the opposed spins is in doubt. The list leaves out the state without moments, which lies at +3024.", "By our own fit to the orders' energies, the Fe–Fe pairs at 3.31 Å favour opposed spins, yet this order has 1/3 of them parallel. So a non-collinear order, which this search leaves out, is likely to be lower.", "In its magnetic order, a distortion shifts atoms by up to 0.02 Å, which is averaged out in the structure that is given. Before that averaging, Fe has 5 O at 1.88 to 2.03 Å."]}}